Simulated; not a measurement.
{"formula": "MgCrO4", "space_group": "Cmcm", "property": "point defect", "of": {"defect": "interstitial Mg"}, "method": {"name": "r²SCAN supercell at one k-point, searched from several starting structures in PBEsol, corrected for its size, and set against HSE06's band edges", "program": "VASP 6.6.1, with our DFT code for the band edges and the permittivity, and pydefect 0.10.1 for the correction", "known_error": "This sort of defect wasn't checked systematically, but donors' levels deeper than 0.1 eV were 0.4 eV from measured ones on average, and anion vacancies' 0.6 eV; formation energies were 0.5 eV off for Schottky and Frenkel pairs, nearly all in halides, and a like calculation of neutral oxygen vacancies was 0.8 eV off."}, "notes": ["Charges from +2 to −2 were calculated, in a supercell of 96 atoms whose images lie 11.0 Å apart. There, at one mean-value k-point, away from Γ, VASP relaxed eleven defect structures with PBEsol, and then, with r²SCAN, the best at each charge that the defect held. A relaxation stops, often at its first step in the second functional, once it is predicted to gain under 4 meV more in the first or 8 meV in the second, and that gain is counted. One that runs out of steps may have up to 50 meV left. The size correction (after Kumagai and Oba) uses a static permittivity of 5.9 to 9.6 by axis.", "Each charge's spin was chosen in PBEsol, at a k-point that splits degenerate levels, so a higher one may be the true one. Only its likeliest places were calculated, so a lower one may have been missed. Only the nearest neighbours are listed, so longer bonds may be left out.", "The remaining notes are on the crystal's structure and ground state.", "In a chromate or an alkali metal's vanadate, the gap in r²SCAN can be too wide, as four were by 15 to 23% in our tests."], "caution": "Some of these results are doubtful; see the notes after them.", "values": {"stable_charges": null, "transition_levels": null, "formation_energy_with_fermi_level_at_valence_band_top_eV": null, "formation_energy_with_fermi_level_in_mid_gap_eV": null}, "structure": {"cell": {"a": 5.485, "b": 8.314, "c": 6.345}, "sites": [["Mg", "4a", 0, 0, 0], ["Cr", "4c", 0, 0.3587, 0.25], ["O", "8f", 0, 0.2467, 0.0438], ["O", "8g", 0.2479, 0.973, 0.25]], "relaxed_in": "r²SCAN", "starting_structure": "a calculated one from the Materials Project"}, "ground_state": {"method": "r²SCAN", "program": "our DFT code", "energy_above_hull_meV_per_atom": 0, "magnetic_order": "none"}, "notes_on_the_results": {"notes": ["The band edges are HSE06's, by our DFT code, 3.8 eV apart. Aligned by the mean electrostatic potential, HSE06's valence-band top lies 0.67 eV below r²SCAN's, and its conduction-band bottom 0.46 eV above r²SCAN's, whose gap is 2.65 eV with the supercell's settings. Unless it is said below, a deep level stays put while those edges move, so its depth changes by that edge's shift.", "The defect's levels aren't settled, since at a charge of −1 a run didn't finish or didn't settle.", "The study goes on without counting those runs of the defect, so none of the numbers below is settled. That leaves no calculated state at a charge of −1, though one there may be stable. It may lie far lower, so any formation energy below may be far too high, and any charge beyond those that were calculated is a guess. As the Fermi level rises through the gap, the defect's charge goes from +2 to +1, then 0. (+2/+1) lies 1.94 eV above the valence-band top and 1.85 eV below the conduction-band bottom. (+1/0) lies 2.89 eV above the valence-band top and 0.89 eV below the conduction-band bottom.", "At a charge of +2, it has 5 O at 1.96 to 2.38 Å. At a charge of +1, with one unpaired electron and 79% of the atoms' spin on one Cr, it has 4 O at 1.97 to 2.04 Å. At a charge of 0, with two unpaired electrons and 54% of the atoms' spin on two Cr, it has 4 O at 1.96 to 2.05 Å.", "Formation energy, not settled: 0.41 eV with the Fermi level in mid-gap (−3.38 eV at the valence-band top and 1.45 eV at the conduction-band bottom), with a chemical potential, counted from the element at 0 K, of −4.97 eV for Mg, in equilibrium with solid MgO from the Materials Project and solid MgCr₂O₄ from the Materials Project. By these energies the crystal can't form from O₂ at 1000 K and 1 bar (−1.10 eV for O), so the growth that needs the least of that gas is taken, whether or not it is the best. Where the energy is below zero, the defect would form until it had moved the Fermi level.", "At a charge of +1 the defect can capture a hole from the valence-band top, which frees 1.94 eV. Its luminescence isn't settled, since its levels aren't, so these numbers are only for information. The atoms then move, by 1.6 amu^½ Å in mass-weighted distance, and give 0.88 eV to phonons, so the emission peaks at 1.05 eV. Of that relaxation, 0.23 eV is the correction for the cell's size, mostly for the ions' polarisation beyond it. The motion and its forces are only those within the cell. By the forces that set off that motion, the phonons' mean energy is 72 meV, and so the Huang–Rhys factor is 12. That makes the band 0.59 eV wide at half its height in the cold, and 0.63 eV at 300 K. The two states' parabolas cross 0.31 eV up, which is the classical barrier to capture without light. Any error in HSE06's gap passes into these energies."]}, "run_times": {"this_property": ["Our DFT code, r²SCAN single point (12 atoms, 60 k-points): 5 s on 4 vCPUs (AMD EPYC).", "Our DFT code, HSE06 single point with band energies (12 atoms, 84 k-points, bands at 1 k-point): 33 s on 16 vCPUs (AMD EPYC).", "Our DFT code, r²SCAN single point with band energies (12 atoms, 180 k-points, bands at 4 k-points): 7 s on 4 vCPUs (AMD EPYC).", "Our DFT code, r²SCAN DFPT Γ-point phonons, permittivity and Born charges with their ground state (12 atoms, 128 k-points, further k-points of its own for the field's response): 27 s on 16 vCPUs (AMD EPYC).", "pydefect, finite-size charge corrections, 13 runs: 2 to 3 s each on 4 vCPUs, summing to 27 s.", "Its runs, timed or not, include those on the perfect crystal, and any on an element, but not those behind its hull of competing phases."]}}